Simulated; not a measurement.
{"material": "amorphous Mg₀.₆Hf₀.₄O₁.₄ on InP", "family": "amorphous oxides melted in DFT on cubic channels", "design": {"channel": "InP", "host": "Mg", "guest": "Hf", "share": 0.4, "nitrogen": 0}, "what": "one periodic stack of amorphous Mg₀.₆Hf₀.₄O₁.₄ and InP(001), with two interfaces", "formula": "Hf26In48Mg39O103P40", "method": "A stack is periodic, with two abrupt interfaces on InP(001), and has no native oxide, interlayer, hydrogen or fixed charge. Both of the channel's faces end in In. The insulator has just enough extra anions to take the electrons of the faces' cut bonds. The insulator was first melted and quenched between the faces by the learned potential PET-MAD. It was melted again by Langevin dynamics in r²SCAN (420 eV, Γ point, steps of 3 fs, every mass set to 25 u), for 3.6 ps at 4500 K, and cooled over 8.1 ps. The channel was held as the potential had left it, and its outer three planes were freed below 1100 K. Then r²SCAN relaxed it for up to about eight steps at one k-point, with the channel's inner planes held, and lined up the two sides by the potentials at their atoms. The insulator's edges are medians over 6 cells of the glass alone, which PET-MAD quenched and r²SCAN relaxed. They are from PBE0 with 1/ε∞ of exact exchange, in one snapshot of PET-MAD's zero-point and 300 K vibrations. The channel's edges are HSE06's at r²SCAN's lattice, with the valence edge raised as spin–orbit coupling raises r²SCAN's. The code is our DFT code, but for the channel's lattice and spin–orbit shift and the glass's ε∞, which are VASP's.", "check_against_measurements": {"summary": "This method failed its check, on eight pairs whose measured values were already known, all by internal photoemission in one group. The insulator's conduction edge over the channel's valence edge was 0.46 eV off about its mean miss (root mean square), where 0.35 was asked. The same stacks gave about 0.6 without the DFT melt, and one value for every pair would give 0.22. The edge lay 0.4 eV too low on silicon, on average, with ZrO₂'s 0.9 eV too low, and 0.4 eV too high on Ge and GaAs. Barriers for holes weren't scored. The channel's gap, which the barrier for electrons subtracts, is unchecked, as are the density, the permittivity and the bonds.", "properties": {}}, "caveats": ["The channel's faces keep much of the shape that the potential gave them. In trials, about three quarters of silicon's bonds to the insulator outlasted the DFT melt, and a third of Ge's and GaAs's. A silica-rich glass may melt only in part, as half or more of a silica layer's bonds outlasted it too.", "A stack has a gap if r²SCAN gives it over 0.3 eV at its one k-point. The others are averaged in, and the mean is unsound if they are the majority.", "By our own rule, a cell is partly crystallised if its cations' strongest Bragg peak is over half a perfect crystal's. Glassy ones have 0.15 to 0.4 of it, and some lie between.", "The hybrid's gaps of these glasses can miss those of real films by about 2 eV either way. Silica's is 9.9 eV against a measured 8.9 (Afanas'ev and Stesmans, 2000)."], "this_stack": {"electron_barrier_ev": 2.663, "hole_barrier_ev": 2.223, "r2scan_gap_at_one_k_point_ev": 1.659}, "mean_of_all_stacks": {"electron_barrier_ev": 2.491, "hole_barrier_ev": 2.392, "percent_with_a_gap": 75.0}, "partly_crystallised": false, "strongest_bragg_peak_of_the_cations": 0.148, "mean_atom_of_the_channel_faces": {"bonds_to_insulator_anions": 2.312, "bonds_to_insulator_cations": 0.25, "bonds_along_the_face": 0.0, "share_with_under_four_bonds": 0.0}, "largest_force_left_ev_angstrom": 0.076, "without_the_dft_melt": {"electron_barrier_ev": 2.335, "hole_barrier_ev": 2.548}, "share_of_face_bonds_that_outlasted_the_dft_melt": 0.21, "share_of_insulator_bonds_that_outlasted_it": 0.12, "oxygen_oxygen_bonds": 0, "structure_from_learned_potential": {"lattice_angstrom": [[11.81, 0.0, 0.0], [0.0, 11.81, 0.0], [0.0, 0.0, 32.022]], "sites_fractional": [["In", 0.0265, 0.9853, 0.4409], ["In", 0.2791, 0.2661, 0.478], ["In", 0.0061, 0.5139, 0.457], ["In", 0.2627, 0.7401, 0.4604], ["In", 0.4749, 0.9768, 0.4598], ["In", 0.7979, 0.2383, 0.4694], ["In", 0.5292, 0.472, 0.4589], ["In", 0.7717, 0.7859, 0.4612], ["P", 0.1407, 0.3763, 0.4207], ["P", 0.3639, 0.1275, 0.4198], ["P", 0.1513, 0.8537, 0.4052], ["P", 0.3934, 0.61, 0.4193], ["P", 0.6508, 0.3499, 0.4136], ["P", 0.888, 0.1245, 0.411], ["P", 0.6222, 0.8789, 0.4138], ["P", 0.8665, 0.6328, 0.4144], ["In", 0.0116, 0.2619, 0.3694], ["In", 0.2567, 0.0073, 0.3666], ["In", 0.9967, 0.7444, 0.3667], ["In", 0.2544, 0.5008, 0.3704], ["In", 0.5, 0.2465, 0.3708], ["In", 0.7486, 0.0025, 0.3679], ["In", 0.5014, 0.747, 0.3695], ["In", 0.7477, 0.4984, 0.3686], ["P", 0.125, 0.125, 0.3227], ["P", 0.375, 0.375, 0.3227], ["P", 0.125, 0.625, 0.3227], ["P", 0.375, 0.875, 0.3227], ["P", 0.625, 0.125, 0.3227], ["P", 0.875, 0.375, 0.3227], ["P", 0.625, 0.625, 0.3227], ["P", 0.875, 0.875, 0.3227], ["In", 0.0, 0.0, 0.2766], ["In", 0.25, 0.25, 0.2766], ["In", 0.0, 0.5, 0.2766], ["In", 0.25, 0.75, 0.2766], ["In", 0.5, 0.0, 0.2766], ["In", 0.75, 0.25, 0.2766], ["In", 0.5, 0.5, 0.2766], ["In", 0.75, 0.75, 0.2766], ["P", 0.125, 0.375, 0.2305], ["P", 0.375, 0.125, 0.2305], ["P", 0.125, 0.875, 0.2305], ["P", 0.375, 0.625, 0.2305], ["P", 0.625, 0.375, 0.2305], ["P", 0.875, 0.125, 0.2305], ["P", 0.625, 0.875, 0.2305], ["P", 0.875, 0.625, 0.2305], ["In", 0.0, 0.25, 0.1844], ["In", 0.25, 0.0, 0.1844], ["In", 0.0, 0.75, 0.1844], ["In", 0.25, 0.5, 0.1844], ["In", 0.5, 0.25, 0.1844], ["In", 0.75, 0.0, 0.1844], ["In", 0.5, 0.75, 0.1844], ["In", 0.75, 0.5, 0.1844], ["P", 0.125, 0.125, 0.1383], ["P", 0.375, 0.375, 0.1383], ["P", 0.125, 0.625, 0.1383], ["P", 0.375, 0.875, 0.1383], ["P", 0.625, 0.125, 0.1383], ["P", 0.875, 0.375, 0.1383], ["P", 0.625, 0.625, 0.1383], ["P", 0.875, 0.875, 0.1383], ["In", 0.999, 0.0026, 0.0903], ["In", 0.2461, 0.2513, 0.0931], ["In", 0.9977, 0.5027, 0.0949], ["In", 0.2436, 0.7582, 0.0911], ["In", 0.5055, 0.9975, 0.0919], ["In", 0.7481, 0.2501, 0.0904], ["In", 0.4958, 0.5064, 0.0919], ["In", 0.7467, 0.7524, 0.0893], ["P", 0.1195, 0.381, 0.0474], ["P", 0.3765, 0.128, 0.0486], ["P", 0.1132, 0.8735, 0.0409], ["P", 0.3862, 0.649, 0.0473], ["P", 0.6114, 0.3721, 0.0451], ["P", 0.8859, 0.1407, 0.042], ["P", 0.624, 0.8814, 0.0399], ["P", 0.8751, 0.6161, 0.0463], ["In", 0.9754, 0.3095, 0.9932], ["In", 0.2627, 0.9963, 0.0041], ["In", 0.9959, 0.722, 0.9927], ["In", 0.2476, 0.5213, 0.0123], ["In", 0.4667, 0.2687, 0.9986], ["In", 0.7755, 0.9977, 0.9978], ["In", 0.4897, 0.7724, 0.9838], ["In", 0.744, 0.4911, 0.0017], ["O", 0.965, 0.9795, 0.6524], ["O", 0.1964, 0.0263, 0.6507], ["O", 0.1108, 0.6589, 0.4772], ["Hf", 0.9404, 0.8776, 0.7741], ["O", 0.4017, 0.6017, 0.8285], ["O", 0.3504, 0.35, 0.8845], ["O", 0.3288, 0.8625, 0.9662], ["O", 0.5167, 0.0339, 0.7731], ["Mg", 0.359, 0.8684, 0.8474], ["Hf", 0.5351, 0.23, 0.5317], ["O", 0.9015, 0.1578, 0.5194], ["Mg", 0.2375, 0.6224, 0.8506], ["Mg", 0.6061, 0.4106, 0.7643], ["O", 0.5391, 0.4899, 0.8907], ["O", 0.1059, 0.0034, 0.4994], ["Hf", 0.2958, 0.1528, 0.6841], ["O", 0.5245, 0.817, 0.8549], ["O", 0.1327, 0.2178, 0.7906], ["Mg", 0.1544, 0.2133, 0.9249], ["Mg", 0.3972, 0.4773, 0.6969], ["O", 0.2489, 0.7852, 0.8814], ["Mg", 0.6328, 0.6664, 0.5398], ["O", 0.8559, 0.4952, 0.8652], ["O", 0.9459, 0.7272, 0.8064], ["Mg", 0.2627, 0.2994, 0.5733], ["O", 0.4938, 0.6138, 0.722], ["Hf", 0.7397, 0.0997, 0.6124], ["Mg", 0.2992, 0.8939, 0.6403], ["Mg", 0.8703, 0.3614, 0.8286], ["Mg", 0.716, 0.7481, 0.7461], ["O", 0.8651, 0.8494, 0.9734], ["Hf", 0.0037, 0.2201, 0.7506], ["O", 0.4927, 0.207, 0.8471], ["Hf", 0.3852, 0.7923, 0.5582], ["O", 0.9796, 0.9678, 0.8263], ["Mg", 0.7804, 0.23, 0.9273], ["O", 0.569, 0.0733, 0.5016], ["O", 0.1049, 0.192, 0.6869], ["O", 0.4437, 0.3425, 0.4933], ["O", 0.9885, 0.8374, 0.5604], ["O", 0.063, 0.6239, 0.8608], ["O", 0.3683, 0.3291, 0.7914], ["O", 0.6705, 0.2352, 0.6457], ["Mg", 0.1041, 0.8561, 0.8586], ["O", 0.0887, 0.9499, 0.909], ["Mg", 0.8958, 0.8592, 0.6135], ["O", 0.2969, 0.463, 0.581], ["Mg", 0.8209, 0.3228, 0.6568], ["O", 0.6548, 0.543, 0.497], ["O", 0.4606, 0.1674, 0.7057], ["O", 0.2109, 0.699, 0.788], ["O", 0.923, 0.6493, 0.9321], ["O", 0.3995, 0.0001, 0.8867], ["O", 0.2927, 0.3291, 0.688], ["O", 0.2905, 0.5341, 0.7381], ["Mg", 0.6991, 0.4497, 0.8764], ["O", 0.1413, 0.6273, 0.972], ["O", 0.7562, 0.5808, 0.5706], ["Hf", 0.9975, 0.2755, 0.5491], ["O", 0.1154, 0.287, 0.6105], ["O", 0.8643, 0.3, 0.7156], ["O", 0.5027, 0.2064, 0.9404], ["Mg", 0.9025, 0.6899, 0.6975], ["Hf", 0.225, 0.6009, 0.6011], ["Hf", 0.3942, 0.4862, 0.9237], ["Mg", 0.4473, 0.0378, 0.5984], ["O", 0.689, 0.3049, 0.5177], ["O", 0.7487, 0.4741, 0.6448], ["O", 0.5926, 0.7083, 0.6544], ["O", 0.3634, 0.408, 0.9783], ["Mg", 0.5973, 0.8555, 0.6306], ["Hf", 0.3795, 0.6556, 0.7693], ["O", 0.3858, 0.1797, 0.6298], ["O", 0.4645, 0.9376, 0.6608], ["O", 0.0669, 0.0976, 0.5696], ["Hf", 0.5155, 0.2984, 0.6489], ["O", 0.5624, 0.399, 0.7058], ["O", 0.8968, 0.4011, 0.5724], ["O", 0.3741, 0.8501, 0.4954], ["O", 0.7115, 0.6594, 0.8818], ["Hf", 0.0472, 0.6925, 0.5351], ["Hf", 0.8957, 0.6565, 0.8689], ["O", 0.1723, 0.4678, 0.8129], ["O", 0.1465, 0.3041, 0.524], ["O", 0.8829, 0.2241, 0.7939], ["O", 0.6154, 0.8532, 0.9406], ["Mg", 0.9274, 0.4601, 0.7247], ["O", 0.9323, 0.4696, 0.7863], ["Mg", 0.5584, 0.9429, 0.8939], ["Hf", 0.5607, 0.022, 0.7124], ["Mg", 0.7601, 0.2086, 0.7506], ["Mg", 0.812, 0.949, 0.8467], ["Mg", 0.9341, 0.9437, 0.9263], ["O", 0.589, 0.8585, 0.7308], ["O", 0.8954, 0.9106, 0.4795], ["Mg", 0.6547, 0.182, 0.8383], ["O", 0.5292, 0.8807, 0.576], ["O", 0.0842, 0.3771, 0.7284], ["O", 0.3089, 0.7676, 0.7137], ["Hf", 0.1248, 0.3804, 0.6675], ["O", 0.7136, 0.0798, 0.718], ["O", 0.3399, 0.1751, 0.5364], ["O", 0.2469, 0.5502, 0.9059], ["Mg", 0.2543, 0.9544, 0.9178], ["O", 0.4034, 0.8286, 0.7871], ["Hf", 0.6294, 0.557, 0.6781], ["Mg", 0.2667, 0.7112, 0.9366], ["O", 0.8526, 0.8311, 0.7206], ["O", 0.747, 0.2874, 0.872], ["Mg", 0.4698, 0.3852, 0.84], ["Mg", 0.2346, 0.317, 0.8358], ["O", 0.8892, 0.1924, 0.6201], ["O", 0.8923, 0.7038, 0.6368], ["O", 0.7173, 0.9631, 0.6472], ["O", 0.2573, 0.1049, 0.9503], ["Hf", 0.7913, 0.4686, 0.5246], ["O", 0.484, 0.4741, 0.6424], ["Mg", 0.4617, 0.4902, 0.5818], ["Mg", 0.2227, 0.044, 0.5423], ["O", 0.6844, 0.8054, 0.515], ["Hf", 0.3924, 0.1733, 0.8949], ["O", 0.6095, 0.7105, 0.7925], ["Hf", 0.5671, 0.64, 0.8464], ["Mg", 0.4703, 0.1969, 0.7815], ["Mg", 0.1849, 0.6433, 0.7106], ["Mg", 0.2343, 0.3892, 0.7602], ["O", 0.3137, 0.9468, 0.5799], ["O", 0.4741, 0.6441, 0.5563], ["O", 0.911, 0.3707, 0.4906], ["O", 0.1925, 0.5403, 0.6594], ["O", 0.6098, 0.483, 0.8181], ["Hf", 0.5875, 0.8906, 0.7999], ["O", 0.6811, 0.6317, 0.972], ["O", 0.809, 0.9836, 0.5704], ["O", 0.027, 0.6132, 0.7285], ["Hf", 0.2499, 0.8819, 0.7618], ["O", 0.818, 0.3544, 0.9674], ["O", 0.8519, 0.8328, 0.8879], ["O", 0.7638, 0.8828, 0.7926], ["Hf", 0.7483, 0.7492, 0.9372], ["O", 0.825, 0.0726, 0.9393], ["O", 0.2205, 0.7087, 0.5472], ["O", 0.4209, 0.6473, 0.945], ["O", 0.0558, 0.5916, 0.5857], ["O", 0.7603, 0.6033, 0.7168], ["Hf", 0.8819, 0.5466, 0.6132], ["O", 0.6565, 0.0107, 0.8488], ["O", 0.0889, 0.8611, 0.7405], ["O", 0.3204, 0.7371, 0.619], ["Hf", 0.0539, 0.5809, 0.7928], ["Mg", 0.8356, 0.9837, 0.6965], ["O", 0.6304, 0.2564, 0.7819], ["O", 0.2165, 0.1774, 0.8705], ["Mg", 0.4745, 0.769, 0.6943], ["Mg", 0.1264, 0.084, 0.8295], ["O", 0.5115, 0.3264, 0.5833], ["O", 0.9199, 0.5894, 0.5123], ["O", 0.9612, 0.0515, 0.7374], ["Hf", 0.0475, 0.1196, 0.6309], ["O", 0.2145, 0.9429, 0.8193], ["Mg", 0.0922, 0.9946, 0.7033], ["O", 0.5966, 0.1059, 0.5793], ["O", 0.2588, 0.0272, 0.7286], ["Mg", 0.6462, 0.9544, 0.5391], ["Hf", 0.9533, 0.9911, 0.5311], ["O", 0.0687, 0.3481, 0.9391], ["Mg", 0.0829, 0.5264, 0.9219], ["O", 0.9649, 0.4457, 0.6584]]}, "structure_after_r2scan_melt": {"lattice_angstrom": [[11.81, 0.0, 0.0], [0.0, 11.81, 0.0], [0.0, 0.0, 32.022]], "sites_fractional": [["In", 0.0382, 0.9874, 0.4525], ["In", 0.2759, 0.2984, 0.4647], ["In", 0.9963, 0.5164, 0.4479], ["In", 0.2452, 0.7277, 0.4645], ["In", 0.5353, 0.0558, 0.4645], ["In", 0.7972, 0.2581, 0.4667], ["In", 0.5304, 0.4757, 0.4659], ["In", 0.7763, 0.7935, 0.4677], ["P", 0.1334, 0.3806, 0.413], ["P", 0.3787, 0.146, 0.4212], ["P", 0.1514, 0.8608, 0.4073], ["P", 0.394, 0.612, 0.4227], ["P", 0.6558, 0.3645, 0.417], ["P", 0.8912, 0.1208, 0.4162], ["P", 0.6261, 0.8927, 0.4208], ["P", 0.8641, 0.6481, 0.4108], ["In", 0.0026, 0.2505, 0.3679], ["In", 0.2621, 0.0069, 0.3685], ["In", 0.0025, 0.755, 0.3652], ["In", 0.2596, 0.5081, 0.3683], ["In", 0.5062, 0.2596, 0.3696], ["In", 0.7516, 0.0076, 0.3693], ["In", 0.5035, 0.754, 0.3727], ["In", 0.7552, 0.5067, 0.3685], ["P", 0.125, 0.125, 0.3227], ["P", 0.375, 0.375, 0.3227], ["P", 0.125, 0.625, 0.3227], ["P", 0.375, 0.875, 0.3227], ["P", 0.625, 0.125, 0.3227], ["P", 0.875, 0.375, 0.3227], ["P", 0.625, 0.625, 0.3227], ["P", 0.875, 0.875, 0.3227], ["In", 0.0, 0.0, 0.2766], ["In", 0.25, 0.25, 0.2766], ["In", 0.0, 0.5, 0.2766], ["In", 0.25, 0.75, 0.2766], ["In", 0.5, 0.0, 0.2766], ["In", 0.75, 0.25, 0.2766], ["In", 0.5, 0.5, 0.2766], ["In", 0.75, 0.75, 0.2766], ["P", 0.125, 0.375, 0.2305], ["P", 0.375, 0.125, 0.2305], ["P", 0.125, 0.875, 0.2305], ["P", 0.375, 0.625, 0.2305], ["P", 0.625, 0.375, 0.2305], ["P", 0.875, 0.125, 0.2305], ["P", 0.625, 0.875, 0.2305], ["P", 0.875, 0.625, 0.2305], ["In", 0.0, 0.25, 0.1844], ["In", 0.25, 0.0, 0.1844], ["In", 0.0, 0.75, 0.1844], ["In", 0.25, 0.5, 0.1844], ["In", 0.5, 0.25, 0.1844], ["In", 0.75, 0.0, 0.1844], ["In", 0.5, 0.75, 0.1844], ["In", 0.75, 0.5, 0.1844], ["P", 0.125, 0.125, 0.1383], ["P", 0.375, 0.375, 0.1383], ["P", 0.125, 0.625, 0.1383], ["P", 0.375, 0.875, 0.1383], ["P", 0.625, 0.125, 0.1383], ["P", 0.875, 0.375, 0.1383], ["P", 0.625, 0.625, 0.1383], ["P", 0.875, 0.875, 0.1383], ["In", 0.9979, 0.0034, 0.0881], ["In", 0.2478, 0.2495, 0.0911], ["In", 0.9943, 0.5051, 0.0909], ["In", 0.2409, 0.7533, 0.0898], ["In", 0.4941, 0.0022, 0.0921], ["In", 0.7421, 0.254, 0.093], ["In", 0.4985, 0.5012, 0.0893], ["In", 0.7449, 0.7544, 0.0913], ["P", 0.117, 0.377, 0.0439], ["P", 0.3725, 0.1238, 0.0449], ["P", 0.1106, 0.8693, 0.0423], ["P", 0.3716, 0.6238, 0.0459], ["P", 0.6159, 0.368, 0.043], ["P", 0.8713, 0.1439, 0.043], ["P", 0.6102, 0.8794, 0.0459], ["P", 0.8591, 0.6197, 0.0465], ["In", 0.9609, 0.2993, 0.9952], ["In", 0.2569, 0.9876, 0.0009], ["In", 0.9593, 0.7537, 0.9977], ["In", 0.2605, 0.4865, 0.0015], ["In", 0.4805, 0.256, 0.9954], ["In", 0.7381, 0.0093, 0.004], ["In", 0.4869, 0.7588, 0.9975], ["In", 0.7338, 0.4952, 0.9972], ["O", 0.3872, 0.7996, 0.8391], ["O", 0.7609, 0.7271, 0.6477], ["O", 0.8526, 0.6553, 0.5048], ["Hf", 0.2181, 0.8272, 0.836], ["O", 0.2701, 0.5355, 0.8398], ["O", 0.4477, 0.7061, 0.9328], ["O", 0.965, 0.6978, 0.9364], ["O", 0.6078, 0.7415, 0.8231], ["Mg", 0.2825, 0.7327, 0.9408], ["Hf", 0.6756, 0.0292, 0.5482], ["O", 0.0367, 0.2654, 0.5792], ["Mg", 0.9385, 0.5388, 0.9222], ["Mg", 0.2739, 0.5111, 0.6883], ["O", 0.6064, 0.6195, 0.9854], ["O", 0.3497, 0.2513, 0.5897], ["Hf", 0.0383, 0.0356, 0.6853], ["O", 0.3097, 0.6383, 0.7246], ["O", 0.3783, 0.1914, 0.7179], ["Mg", 0.1459, 0.258, 0.7339], ["Mg", 0.6306, 0.0936, 0.6406], ["O", 0.8548, 0.889, 0.9863], ["Mg", 0.5715, 0.554, 0.5723], ["O", 0.006, 0.5406, 0.7831], ["O", 0.1196, 0.7317, 0.5727], ["Mg", 0.1533, 0.1627, 0.5439], ["O", 0.3862, 0.4025, 0.6649], ["Hf", 0.7604, 0.0236, 0.7495], ["Mg", 0.5108, 0.8283, 0.5284], ["Mg", 0.5179, 0.1894, 0.828], ["Mg", 0.4616, 0.643, 0.7476], ["O", 0.3407, 0.8487, 0.9801], ["Hf", 0.8853, 0.4759, 0.819], ["O", 0.3939, 0.1539, 0.8668], ["Hf", 0.2418, 0.8966, 0.5455], ["O", 0.7728, 0.8437, 0.8782], ["Mg", 0.8712, 0.225, 0.6904], ["O", 0.7776, 0.336, 0.5567], ["O", 0.8848, 0.5785, 0.7022], ["O", 0.4142, 0.3785, 0.5002], ["O", 0.5603, 0.7284, 0.574], ["O", 0.2647, 0.6432, 0.6384], ["O", 0.4006, 0.4727, 0.9052], ["O", 0.447, 0.5116, 0.7839], ["Mg", 0.2064, 0.2412, 0.9494], ["O", 0.2021, 0.0789, 0.9515], ["Mg", 0.6195, 0.2894, 0.5532], ["O", 0.8354, 0.0929, 0.5578], ["Mg", 0.824, 0.9214, 0.9284], ["O", 0.9083, 0.4022, 0.4905], ["O", 0.9304, 0.9, 0.66], ["O", 0.5524, 0.9435, 0.8668], ["O", 0.8422, 0.5588, 0.8712], ["O", 0.0488, 0.4587, 0.8872], ["O", 0.1403, 0.0863, 0.7286], ["O", 0.0349, 0.8356, 0.834], ["Mg", 0.6436, 0.3039, 0.8988], ["O", 0.2159, 0.5757, 0.9474], ["O", 0.4947, 0.2783, 0.7791], ["Hf", 0.3622, 0.2206, 0.6546], ["O", 0.1035, 0.4904, 0.6643], ["O", 0.6863, 0.9433, 0.6028], ["O", 0.667, 0.1563, 0.8598], ["Mg", 0.6135, 0.6807, 0.6699], ["Hf", 0.3477, 0.403, 0.561], ["Hf", 0.5376, 0.5516, 0.9323], ["Mg", 0.4195, 0.0981, 0.5743], ["O", 0.7111, 0.4893, 0.661], ["O", 0.5134, 0.9951, 0.5251], ["O", 0.534, 0.3947, 0.5868], ["O", 0.328, 0.3351, 0.974], ["Mg", 0.4872, 0.9066, 0.7072], ["Hf", 0.0339, 0.8482, 0.6135], ["O", 0.3934, 0.5667, 0.5682], ["O", 0.3334, 0.8481, 0.595], ["O", 0.0543, 0.0969, 0.4998], ["Hf", 0.1251, 0.5909, 0.6116], ["O", 0.214, 0.4225, 0.7407], ["O", 0.692, 0.8571, 0.5242], ["O", 0.5893, 0.1427, 0.5815], ["O", 0.65, 0.4276, 0.9398], ["Hf", 0.006, 0.7335, 0.5224], ["Hf", 0.6839, 0.7588, 0.7672], ["O", 0.4572, 0.0494, 0.7811], ["O", 0.2822, 0.055, 0.5426], ["O", 0.002, 0.323, 0.7074], ["O", 0.5264, 0.2181, 0.9342], ["Mg", 0.5859, 0.4136, 0.786], ["O", 0.9904, 0.6837, 0.639], ["Mg", 0.0259, 0.8067, 0.8961], ["Hf", 0.5523, 0.4097, 0.6543], ["Mg", 0.3021, 0.0578, 0.7491], ["Mg", 0.7171, 0.9845, 0.8471], ["Mg", 0.0237, 0.2923, 0.8806], ["O", 0.5207, 0.5777, 0.639], ["O", 0.9249, 0.8774, 0.4884], ["Mg", 0.5716, 0.0733, 0.9066], ["O", 0.5386, 0.2311, 0.6616], ["O", 0.2415, 0.2265, 0.7898], ["O", 0.3219, 0.916, 0.7146], ["Hf", 0.0729, 0.3266, 0.6425], ["O", 0.1457, 0.9267, 0.6519], ["O", 0.6162, 0.0371, 0.7058], ["O", 0.8831, 0.4379, 0.9675], ["Mg", 0.9817, 0.9956, 0.8411], ["O", 0.4853, 0.7918, 0.6609], ["Hf", 0.5544, 0.2037, 0.7283], ["Mg", 0.5093, 0.7723, 0.8811], ["O", 0.9866, 0.1623, 0.6475], ["O", 0.7536, 0.4517, 0.7828], ["Mg", 0.3497, 0.3365, 0.7617], ["Mg", 0.0588, 0.0803, 0.9229], ["O", 0.7512, 0.5886, 0.5843], ["O", 0.6306, 0.633, 0.7291], ["O", 0.9051, 0.3815, 0.6315], ["O", 0.9642, 0.9618, 0.9034], ["Hf", 0.8665, 0.2277, 0.5963], ["O", 0.6036, 0.376, 0.718], ["Mg", 0.2215, 0.7799, 0.7291], ["Mg", 0.3116, 0.9283, 0.6504], ["O", 0.6447, 0.5071, 0.5142], ["Hf", 0.2409, 0.1475, 0.8422], ["O", 0.7037, 0.1817, 0.7633], ["Hf", 0.2159, 0.4799, 0.8934], ["Mg", 0.4086, 0.2981, 0.8984], ["Mg", 0.7907, 0.2039, 0.82], ["Mg", 0.2471, 0.5634, 0.7791], ["O", 0.6628, 0.1628, 0.4966], ["O", 0.2055, 0.3195, 0.522], ["O", 0.0837, 0.9571, 0.57], ["O", 0.1983, 0.2435, 0.6676], ["O", 0.1903, 0.7231, 0.7887], ["Hf", 0.4137, 0.6989, 0.6141], ["O", 0.7905, 0.8469, 0.7307], ["O", 0.8453, 0.0457, 0.8109], ["O", 0.0438, 0.7736, 0.7275], ["Hf", 0.4924, 0.9058, 0.8081], ["O", 0.898, 0.3156, 0.8393], ["O", 0.1934, 0.7936, 0.8955], ["O", 0.6033, 0.6243, 0.8838], ["Hf", 0.7455, 0.6959, 0.8567], ["O", 0.697, 0.0222, 0.9422], ["O", 0.8955, 0.8164, 0.5701], ["O", 0.0322, 0.2412, 0.9408], ["O", 0.1301, 0.8392, 0.5002], ["O", 0.5132, 0.8052, 0.7547], ["Hf", 0.8143, 0.5028, 0.5325], ["O", 0.9718, 0.5302, 0.5668], ["O", 0.1843, 0.4423, 0.5882], ["O", 0.3987, 0.0606, 0.6357], ["Hf", 0.9037, 0.7565, 0.6944], ["Mg", 0.437, 0.4995, 0.8441], ["O", 0.5389, 0.361, 0.8537], ["O", 0.0767, 0.1332, 0.8632], ["Mg", 0.736, 0.4986, 0.723], ["Mg", 0.031, 0.4853, 0.724], ["O", 0.7681, 0.1934, 0.6441], ["O", 0.1004, 0.6183, 0.4861], ["O", 0.2295, 0.3057, 0.8908], ["Hf", 0.7309, 0.7839, 0.5874], ["O", 0.2359, 0.9895, 0.8181], ["Mg", 0.0662, 0.4005, 0.5436], ["O", 0.3543, 0.8099, 0.5071], ["O", 0.8963, 0.0736, 0.7185], ["Mg", 0.9525, 0.9949, 0.5348], ["Hf", 0.8519, 0.5444, 0.6361], ["O", 0.8213, 0.6936, 0.7997], ["Mg", 0.0171, 0.7161, 0.7881], ["O", 0.6641, 0.93, 0.7907]]}, "structure_after_r2scan": {"lattice_angstrom": [[11.81, 0.0, 0.0], [0.0, 11.81, 0.0], [0.0, 0.0, 32.022]], "sites_fractional": [["In", 0.0336, 0.9776, 0.4551], ["In", 0.2792, 0.2927, 0.4654], ["In", 0.9944, 0.5094, 0.4466], ["In", 0.2417, 0.7287, 0.4651], ["In", 0.5316, 0.0505, 0.465], ["In", 0.787, 0.2542, 0.4648], ["In", 0.5234, 0.4794, 0.4668], ["In", 0.7736, 0.7877, 0.4697], ["P", 0.1341, 0.376, 0.4136], ["P", 0.3785, 0.1409, 0.4208], ["P", 0.1503, 0.8604, 0.4081], ["P", 0.3893, 0.6134, 0.4226], ["P", 0.6445, 0.3664, 0.4167], ["P", 0.8898, 0.116, 0.4167], ["P", 0.6268, 0.8877, 0.4214], ["P", 0.8629, 0.6438, 0.4107], ["In", 0.0018, 0.2487, 0.3691], ["In", 0.2592, 0.0082, 0.3685], ["In", 0.0021, 0.7525, 0.3665], ["In", 0.2583, 0.5058, 0.3692], ["In", 0.5061, 0.2552, 0.3695], ["In", 0.753, 0.0035, 0.37], ["In", 0.5024, 0.7521, 0.3728], ["In", 0.7512, 0.5028, 0.368], ["P", 0.125, 0.125, 0.3227], ["P", 0.375, 0.375, 0.3227], ["P", 0.125, 0.625, 0.3227], ["P", 0.375, 0.875, 0.3227], ["P", 0.625, 0.125, 0.3227], ["P", 0.875, 0.375, 0.3227], ["P", 0.625, 0.625, 0.3227], ["P", 0.875, 0.875, 0.3227], ["In", 0.0, 0.0, 0.2766], ["In", 0.25, 0.25, 0.2766], ["In", 0.0, 0.5, 0.2766], ["In", 0.25, 0.75, 0.2766], ["In", 0.5, 0.0, 0.2766], ["In", 0.75, 0.25, 0.2766], ["In", 0.5, 0.5, 0.2766], ["In", 0.75, 0.75, 0.2766], ["P", 0.125, 0.375, 0.2305], ["P", 0.375, 0.125, 0.2305], ["P", 0.125, 0.875, 0.2305], ["P", 0.375, 0.625, 0.2305], ["P", 0.625, 0.375, 0.2305], ["P", 0.875, 0.125, 0.2305], ["P", 0.625, 0.875, 0.2305], ["P", 0.875, 0.625, 0.2305], ["In", 0.0, 0.25, 0.1844], ["In", 0.25, 0.0, 0.1844], ["In", 0.0, 0.75, 0.1844], ["In", 0.25, 0.5, 0.1844], ["In", 0.5, 0.25, 0.1844], ["In", 0.75, 0.0, 0.1844], ["In", 0.5, 0.75, 0.1844], ["In", 0.75, 0.5, 0.1844], ["P", 0.125, 0.125, 0.1383], ["P", 0.375, 0.375, 0.1383], ["P", 0.125, 0.625, 0.1383], ["P", 0.375, 0.875, 0.1383], ["P", 0.625, 0.125, 0.1383], ["P", 0.875, 0.375, 0.1383], ["P", 0.625, 0.625, 0.1383], ["P", 0.875, 0.875, 0.1383], ["In", 0.996, 0.0039, 0.0894], ["In", 0.2482, 0.2503, 0.0911], ["In", 0.9967, 0.5041, 0.0916], ["In", 0.2414, 0.7542, 0.0909], ["In", 0.4963, 0.0027, 0.0931], ["In", 0.7481, 0.2502, 0.0924], ["In", 0.5015, 0.4988, 0.0916], ["In", 0.7473, 0.7507, 0.0911], ["P", 0.1182, 0.3754, 0.0448], ["P", 0.3744, 0.1226, 0.0452], ["P", 0.1089, 0.8686, 0.0429], ["P", 0.3691, 0.622, 0.0492], ["P", 0.6169, 0.3635, 0.0453], ["P", 0.8723, 0.1399, 0.0419], ["P", 0.6114, 0.873, 0.0471], ["P", 0.8599, 0.6152, 0.0458], ["In", 0.9671, 0.294, 0.9951], ["In", 0.2571, 0.9828, 0.0026], ["In", 0.9612, 0.7518, 0.9982], ["In", 0.2625, 0.4875, 0.0028], ["In", 0.4833, 0.2571, 0.9962], ["In", 0.7383, 0.0012, 0.0059], ["In", 0.4842, 0.7505, 0.0006], ["In", 0.7366, 0.4848, 0.9968], ["O", 0.3934, 0.799, 0.8415], ["O", 0.762, 0.7178, 0.6482], ["O", 0.8475, 0.6507, 0.5054], ["Hf", 0.2233, 0.8285, 0.837], ["O", 0.2706, 0.5199, 0.8384], ["O", 0.4479, 0.705, 0.9338], ["O", 0.9667, 0.6956, 0.9364], ["O", 0.6186, 0.7176, 0.828], ["Mg", 0.2844, 0.7319, 0.9407], ["Hf", 0.6745, 0.0234, 0.5495], ["O", 0.0368, 0.256, 0.5791], ["Mg", 0.9494, 0.5334, 0.9231], ["Mg", 0.2735, 0.5041, 0.6902], ["O", 0.5878, 0.5972, 0.9912], ["O", 0.352, 0.2445, 0.5915], ["Hf", 0.0383, 0.032, 0.6859], ["O", 0.3035, 0.6294, 0.7288], ["O", 0.3798, 0.1738, 0.7181], ["Mg", 0.1491, 0.2536, 0.7342], ["Mg", 0.6332, 0.0875, 0.6424], ["O", 0.8548, 0.8821, 0.9863], ["Mg", 0.5711, 0.5471, 0.5733], ["O", 0.0226, 0.5375, 0.7834], ["O", 0.1229, 0.7279, 0.5757], ["Mg", 0.1478, 0.1528, 0.5445], ["O", 0.3885, 0.3913, 0.6689], ["Hf", 0.762, 0.0147, 0.7513], ["Mg", 0.5071, 0.8228, 0.53], ["Mg", 0.5303, 0.185, 0.8269], ["Mg", 0.4571, 0.635, 0.7496], ["O", 0.3366, 0.84, 0.9834], ["Hf", 0.8939, 0.4748, 0.8178], ["O", 0.4083, 0.1521, 0.866], ["Hf", 0.238, 0.8884, 0.5485], ["O", 0.7983, 0.8505, 0.8764], ["Mg", 0.8705, 0.2178, 0.6908], ["O", 0.7777, 0.3307, 0.5565], ["O", 0.8824, 0.5716, 0.7025], ["O", 0.4143, 0.3734, 0.5021], ["O", 0.5609, 0.7222, 0.5762], ["O", 0.2661, 0.6333, 0.6413], ["O", 0.4142, 0.4745, 0.9034], ["O", 0.4533, 0.4955, 0.782], ["Mg", 0.2167, 0.2412, 0.9505], ["O", 0.2181, 0.0787, 0.9515], ["Mg", 0.6173, 0.2806, 0.5536], ["O", 0.8343, 0.0859, 0.5586], ["Mg", 0.8294, 0.9239, 0.9294], ["O", 0.8926, 0.3995, 0.4863], ["O", 0.9304, 0.8945, 0.6618], ["O", 0.5637, 0.9392, 0.8684], ["O", 0.8541, 0.5527, 0.8712], ["O", 0.0612, 0.4524, 0.8884], ["O", 0.1373, 0.0828, 0.7299], ["O", 0.0409, 0.8397, 0.8351], ["Mg", 0.6512, 0.3039, 0.8977], ["O", 0.2231, 0.572, 0.9471], ["O", 0.4928, 0.2708, 0.7789], ["Hf", 0.3622, 0.2106, 0.6562], ["O", 0.1062, 0.4844, 0.6657], ["O", 0.6823, 0.9359, 0.6046], ["O", 0.6757, 0.1551, 0.8612], ["Mg", 0.6143, 0.6747, 0.6726], ["Hf", 0.3483, 0.3934, 0.5629], ["Hf", 0.5472, 0.5548, 0.9332], ["Mg", 0.4176, 0.0883, 0.575], ["O", 0.7129, 0.4769, 0.6616], ["O", 0.5097, 0.9908, 0.5261], ["O", 0.533, 0.3854, 0.5888], ["O", 0.3342, 0.3403, 0.9745], ["Mg", 0.4904, 0.899, 0.7099], ["Hf", 0.0332, 0.8408, 0.6157], ["O", 0.3919, 0.5587, 0.57], ["O", 0.3328, 0.8379, 0.5976], ["O", 0.0449, 0.0875, 0.5032], ["Hf", 0.129, 0.5831, 0.6133], ["O", 0.21, 0.4172, 0.7413], ["O", 0.6892, 0.8514, 0.5266], ["O", 0.5872, 0.1359, 0.5822], ["O", 0.6603, 0.4291, 0.9375], ["Hf", 0.0041, 0.716, 0.5247], ["Hf", 0.6882, 0.7451, 0.771], ["O", 0.4709, 0.0462, 0.7808], ["O", 0.2794, 0.0475, 0.5435], ["O", 0.999, 0.3168, 0.7071], ["O", 0.5333, 0.2214, 0.9353], ["Mg", 0.5924, 0.4006, 0.7854], ["O", 0.99, 0.6733, 0.6398], ["Mg", 0.0293, 0.8071, 0.8975], ["Hf", 0.555, 0.3992, 0.6559], ["Mg", 0.2982, 0.0508, 0.7516], ["Mg", 0.7238, 0.9808, 0.8484], ["Mg", 0.0297, 0.2893, 0.8804], ["O", 0.5223, 0.5688, 0.6406], ["O", 0.9208, 0.8676, 0.4904], ["Mg", 0.574, 0.0739, 0.9079], ["O", 0.5399, 0.2224, 0.6631], ["O", 0.2473, 0.2256, 0.7899], ["O", 0.3228, 0.9082, 0.7169], ["Hf", 0.0741, 0.3207, 0.6428], ["O", 0.1443, 0.9189, 0.6554], ["O", 0.6204, 0.0283, 0.7072], ["O", 0.8912, 0.4337, 0.9686], ["Mg", 0.9851, 0.9965, 0.8441], ["O", 0.4869, 0.7844, 0.6638], ["Hf", 0.5525, 0.1912, 0.729], ["Mg", 0.52, 0.7776, 0.8849], ["O", 0.9887, 0.1589, 0.6475], ["O", 0.7584, 0.4463, 0.7836], ["Mg", 0.3522, 0.3465, 0.7647], ["Mg", 0.0737, 0.0779, 0.924], ["O", 0.7535, 0.5826, 0.5844], ["O", 0.6332, 0.6247, 0.7309], ["O", 0.912, 0.3866, 0.6273], ["O", 0.976, 0.9629, 0.9068], ["Hf", 0.8666, 0.2247, 0.5951], ["O", 0.6094, 0.3632, 0.7188], ["Mg", 0.221, 0.7743, 0.7312], ["Mg", 0.3105, 0.9207, 0.6538], ["O", 0.6409, 0.5045, 0.5154], ["Hf", 0.2513, 0.148, 0.8426], ["O", 0.704, 0.1722, 0.7655], ["Hf", 0.2266, 0.4742, 0.8941], ["Mg", 0.4211, 0.2986, 0.8984], ["Mg", 0.7969, 0.1999, 0.8184], ["Mg", 0.2182, 0.5566, 0.7806], ["O", 0.6589, 0.158, 0.4986], ["O", 0.2064, 0.3112, 0.5229], ["O", 0.082, 0.9561, 0.5745], ["O", 0.1987, 0.2402, 0.6692], ["O", 0.1904, 0.7233, 0.7912], ["Hf", 0.4139, 0.6914, 0.6167], ["O", 0.7894, 0.8369, 0.7313], ["O", 0.8508, 0.0421, 0.8109], ["O", 0.0396, 0.7666, 0.7292], ["Hf", 0.4993, 0.9045, 0.8096], ["O", 0.9062, 0.3151, 0.8379], ["O", 0.1939, 0.7903, 0.896], ["O", 0.6445, 0.6608, 0.9031], ["Hf", 0.7635, 0.6963, 0.8615], ["O", 0.6982, 0.0203, 0.9435], ["O", 0.8984, 0.8087, 0.5727], ["O", 0.0458, 0.2375, 0.9411], ["O", 0.1269, 0.8295, 0.5039], ["O", 0.5154, 0.7965, 0.7586], ["Hf", 0.8094, 0.4979, 0.5319], ["O", 0.9827, 0.5389, 0.5589], ["O", 0.1847, 0.4326, 0.5909], ["O", 0.3943, 0.0525, 0.636], ["Hf", 0.9027, 0.7509, 0.6957], ["Mg", 0.4372, 0.4886, 0.8414], ["O", 0.5502, 0.3592, 0.852], ["O", 0.0884, 0.1323, 0.8634], ["Mg", 0.7344, 0.4878, 0.7235], ["Mg", 0.0309, 0.477, 0.7233], ["O", 0.7671, 0.1937, 0.6432], ["O", 0.0965, 0.6162, 0.4841], ["O", 0.2466, 0.3006, 0.8913], ["Hf", 0.7288, 0.7788, 0.5885], ["O", 0.2532, 0.9897, 0.8173], ["Mg", 0.0717, 0.3934, 0.5453], ["O", 0.3517, 0.8043, 0.5094], ["O", 0.8923, 0.0686, 0.7181], ["Mg", 0.9521, 0.9832, 0.5378], ["Hf", 0.8481, 0.5424, 0.6374], ["O", 0.8333, 0.6853, 0.8008], ["Mg", 0.0145, 0.7214, 0.7897], ["O", 0.6716, 0.9155, 0.7938]]}, "definitions": "The barrier for holes is the channel's valence edge less the insulator's, and that for electrons is the insulator's conduction edge less the channel's. By our own rule, the glass's valence edge passes over one filled level for every 20 anions, which in oxides usually puts it 0.2 to 0.7 eV under the highest, and with nitrogen can put it further. Its conduction edge passes over up to as many empty levels that are spread over fewer than ten atoms.", "run_times": ["r²SCAN and HSE06 on the channel's crystal in our DFT code (8 atoms): 28 s on 16 vCPUs (AMD EPYC).", "melt, quench and vibrations of the glass with PET-MAD, 6 runs (113 atoms): 3,678 to 3,972 s each on 4 vCPUs (AMD EPYC).", "r²SCAN relaxation of the glass in our DFT code, 6 runs (113 atoms): 161 to 482 s each on 16 vCPUs (AMD EPYC, Intel Xeon).", "levels of the glass in our DFT code, once with HSE06 and twice with dielectric-dependent PBE0, 6 runs (113 atoms): 420 to 601 s each on 16 vCPUs (AMD EPYC).", "melt and quench of the insulator on the channel with PET-MAD, 4 runs (256 atoms): 669 to 1,409 s each on 16 vCPUs (AMD EPYC, Intel Xeon).", "r²SCAN dynamics of the stack in our DFT code, 156 runs (256 atoms): 995 to 6,590 s each on 16 vCPUs (AMD EPYC, Intel Xeon).", "r²SCAN relaxation of the stack in our DFT code, 8 runs (256 atoms): 313 to 895 s each on 16 vCPUs (AMD EPYC, Intel Xeon)."]}